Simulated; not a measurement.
{"formula": "Ba2SmInSe5", "space_group": "Cmc2_1", "property": "relaxed structure and ground state", "method": {"name": "r²SCANh", "program": "our DFT code", "in_general": "The crystal is relaxed with density functional theory in our DFT code, a plane-wave PAW code, using r²SCANh, a hybrid of r²SCAN with a tenth of exact exchange, with spin. DFT starts from a learned potential's guess (PET-MAD or PET-OMat) where that lies near the starting structure, and from the starting structure too where the guess goes far. A few collinear magnetic orders are tried wherever a moment survives, and the relaxation keeps the starting symmetry unless such an order lowers it. All this is at 0 K, for perfectly ordered crystals, without zero-point energy, spin–orbit coupling, a Hubbard U or long-range dispersion forces. Here r²SCAN relaxes each crystal first and searches its magnetic orders. r²SCANh then relaxes it again on a coarser k-mesh, and its energy is corrected to the usual mesh by the change that r²SCAN shows between the two. That leaves an error of about 2 meV per atom in an insulator, and up to 20 in a metal. Where both functionals give a crystal no moments and a gap of over 0.15 eV, and r²SCAN shows that the coarser mesh displaces its structure, that is corrected in the same way.", "caveats": ["Sm's empty 4f level may really lie below the conduction band, and narrow the gap.", "Holding 4f in the core can leave false steps in formation energy against La and Lu, which keep it in the valence. We haven't measured them in r²SCANh. A frozen 4f shell overstates the lanthanides' contraction. In our r²SCAN tests against measured cells, insulators' volumes were typically 2% too large with Pr or Nd and 1 to 2% too small with Dy to Tm, against 0.5% too large with Y, La or Lu.", "Our PAW files hold the 4f electrons of Sm in the core, as those of a trivalent ion, so its 4f moments and levels are left out unless a method treats that shell by name."]}, "notes": ["Sm is calculated as trivalent, with its 4f electrons held in the core, so their moment and levels are left out. Its PAW file is pslibrary's, regenerated by Quantum ESPRESSO 7.5's atomic code with an added f projector that was set by agreement with VASP."], "structure": {"cell": {"a": 4.313, "b": 19.105, "c": 13.439}, "sites": [["Ba", "4a", 0, 0.1166, 0], ["Ba", "4a", 0, 0.1306, 0.3659], ["Sm", "4a", 0, 0.2108, 0.6621], ["In", "4a", 0, 0.4467, 0.2449], ["Se", "4a", 0, 0.0484, 0.6339], ["Se", "4a", 0, 0.2908, 0.0195], ["Se", "4a", 0, 0.3143, 0.3128], ["Se", "4a", 0, 0.3571, 0.6802], ["Se", "4a", 0, 0.4956, 0.9137]], "relaxed_in": "r²SCANh", "starting_structure": "a measured one from the Crystallography Open Database", "before_relaxation": {"space_group": "Cmc2_1", "cell": {"a": 4.287, "b": 18.805, "c": 13.25}, "sites": [["Ba", "4a", 0, 0.1162, 0], ["Ba", "4a", 0, 0.1312, 0.3675], ["Sm", "4a", 0, 0.2108, 0.6642], ["In", "4a", 0, 0.4486, 0.2447], ["Se", "4a", 0, 0.0481, 0.6324], ["Se", "4a", 0, 0.291, 0.0208], ["Se", "4a", 0, 0.3143, 0.3153], ["Se", "4a", 0, 0.3588, 0.6814], ["Se", "4a", 0, 0.4948, 0.9163]]}}, "values": {"volume_Å3_per_atom": 30.76, "density_g_per_cm3": 5.61, "band_gap_eV": 2.12, "least_direct_gap_eV": 2.12, "magnetic_order_without_4f_moments": "none"}, "measured": ["Measured at 153 K: a = 4.287 Å, b = 18.805 Å and c = 13.250 Å (Yin et al., Inorganic Chemistry, 2012; COD 4329520). The relaxed volume is 3.7% larger. In the measured cell, the relaxed fractional coordinates put every atom within 0.04 Å of its measured place."], "notes_on_the_results": {"notes": ["Relaxed Ba₂SmInSe₅: space group Cmc2_1, 18 atoms in the primitive cell, 30.76 Å³ per atom, 5.61 g/cm³", "Neighbours: Ba1 and Ba2 have 8 Se at 3.28 to 3.93 Å [more Se from 4.63 Å]. Sm has 6 Se at 2.81 to 3.13 Å [SmSe₆ octahedron, uneven bonds, angles 85 to 97°]. In has 4 Se (1 at 2.52, 2 at 2.62 and 1 at 2.69 Å) [InSe₄, with angles of 96, 103, 111 and 120°]. Se1 has 2 In at 2.62 Å (111° apart), 1 Sm at 3.13 Å and 2 Ba at 3.63 and 3.93 Å. Se2 has 2 Sm at 2.89 Å (97° apart) and 3 Ba at 3.34 Å. Se3 has 1 In at 2.69 Å, 2 Sm at 3.00 Å and 3 Ba (2 at 3.57 and 1 at 3.58 Å). Se4 has 1 Sm at 2.81 Å and 4 Ba (2 at 3.28 and 2 at 3.31 Å). Se5 has 1 In at 2.52 Å and 4 Ba (2 at 3.30 and 2 at 3.37 Å). The shortest Sm–In distance is 3.86 Å.", "Formation energy: −1.985 eV per atom, from bcc Ba (space group Im-3m), rhombohedral Sm (space group R-3m), tetragonal In (space group I4/mmm) and trigonal Se (space group P3_121).", "Holding 4f in the core can leave false steps in formation energy against La and Lu, which keep it in the valence. We haven't measured them in r²SCANh. A frozen 4f shell overstates the lanthanides' contraction. In our r²SCAN tests against measured cells, insulators' volumes were typically 2% too large with Pr or Nd and 1 to 2% too small with Dy to Tm, against 0.5% too large with Y, La or Lu. Sm's empty 4f level may really lie below the conduction band, and narrow the gap.", "Magnetism: no moments. Sm's 4f moment is left out, since its 4f electrons are held in the core.", "r²SCAN had relaxed the crystal to 30.83 Å³ per atom.", "Band gap (r²SCANh): 2.12 eV, direct, at Γ. On this structure r²SCAN's gap is 1.59 eV, and direct."]}, "run_times": {"this_calculation": ["The learned potential PET-OMat, first guess at the structure, which DFT may not use (18 atoms): 9 s on 4 vCPUs (AMD EPYC).", "Our DFT code, r²SCAN single point, 4 runs (18 atoms): from 15 s (10 k-points) to 49 s (80 k-points) on 4 vCPUs (AMD EPYC), summing to 2.4 min.", "Our DFT code, r²SCAN relaxation (18 atoms, 20 k-points, 7 steps): 15 s on 16 vCPUs (AMD EPYC).", "Our DFT code, r²SCANh relaxation (18 atoms, 10 k-points, 4 steps): 8.8 min on 16 vCPUs (Intel Xeon).", "Our DFT code, r²SCAN single point with band energies (18 atoms, 20 k-points, bands at 54 k-points): 50 s on 16 vCPUs (AMD EPYC).", "Our DFT code, r²SCAN single point with band energies (18 atoms, 20 k-points, bands at 5 k-points): 46 s on 4 vCPUs (Intel Xeon).", "Our DFT code, r²SCANh single point (18 atoms, 20 k-points): 96 s on 32 vCPUs (AMD EPYC).", "Together these used 3.7 vCPU-hours."]}}